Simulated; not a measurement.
{"material": "amorphous Ge₂₅Sb₁₈S₅₇", "nominal_atomic_percent": {"Ge": 25.0, "S": 57.0, "Sb": 18.0}, "how_its_cells_were_made": "A learned potential (a NEP) cooled 6 melts of about 100 atoms (starting temperature 1200 K) at 0.7 K/ps, under 0.3 GPa, and another, PET-MAD, annealed them. VASP, in r²SCAN+rVV10 without spin, then relaxed each glass's atoms and volume at 0 K. The melts were cooled under a load, which was chosen to bring six trial glasses near their measured densities. So fast a quench leaves more disorder than a real glass has, and the composition may really crystallise or unmix.", "cell": "Number 4 of 6. One cell's values scatter about the glass's.", "atoms_in_the_cell": {"Ge": 25, "S": 57, "Sb": 18}, "structure": {"method": "A learned potential's quench, last relaxed in r²SCAN+rVV10 by our DFT code.", "cubic_cell_side_angstrom": 13.825, "positions_angstrom": {"Ge": [[5.19, 0.29, 7.29], [12.23, 4.06, 2.31], [7.27, 12.39, 0.26], [13.26, 0.18, 7.89], [7.68, 6.34, 9.61], [3.01, 6.88, 3.0], [9.06, 4.01, 3.28], [5.3, 8.4, 10.18], [8.62, 4.62, 6.65], [7.22, 0.93, 4.59], [0.56, 7.13, 9.58], [3.44, 8.9, 5.63], [1.98, 1.78, 11.07], [0.52, 11.83, 8.67], [7.65, 6.76, 1.59], [4.17, 0.27, 0.06], [11.01, 6.62, 8.45], [13.23, 10.52, 1.95], [0.2, 12.18, 5.51], [4.67, 3.41, 5.08], [2.26, 2.43, 7.5], [3.26, 3.68, 1.1], [10.28, 13.45, 12.62], [0.25, 9.48, 12.22], [0.77, 10.38, 3.94]], "S": [[11.33, 0.37, 9.09], [6.24, 0.44, 0.86], [11.69, 9.08, 2.67], [9.79, 5.81, 10.22], [1.59, 5.08, 0.58], [9.75, 6.58, 6.62], [8.51, 7.91, 13.66], [2.09, 12.27, 6.84], [13.16, 7.41, 11.78], [12.58, 10.91, 6.66], [8.96, 1.45, 12.47], [4.33, 7.01, 4.97], [11.41, 8.77, 8.81], [6.97, 12.55, 4.38], [0.84, 9.56, 0.52], [12.39, 3.16, 11.78], [6.98, 4.78, 8.21], [8.52, 7.75, 3.43], [6.42, 10.72, 1.49], [1.69, 8.68, 7.0], [5.24, 1.53, 3.71], [12.69, 12.68, 1.76], [3.94, 4.56, 3.06], [5.06, 10.09, 6.64], [11.98, 5.66, 0.81], [4.57, 4.12, 13.17], [5.5, 7.36, 1.33], [13.02, 0.35, 5.62], [4.21, 0.9, 11.79], [8.91, 1.62, 3.45], [12.91, 5.54, 8.44], [6.01, 12.63, 8.72], [2.95, 10.04, 3.71], [4.1, 7.24, 8.61], [3.2, 12.1, 13.81], [12.27, 10.7, 11.67], [2.45, 1.9, 5.32], [9.41, 12.65, 0.77], [7.36, 4.67, 4.84], [6.26, 6.43, 11.29], [0.77, 6.68, 3.88], [3.89, 1.51, 8.69], [0.4, 3.2, 2.85], [9.91, 2.86, 6.81], [1.35, 13.28, 10.6], [6.91, 1.61, 6.75], [0.25, 2.24, 8.42], [11.65, 4.71, 4.35], [1.84, 5.27, 10.81], [6.94, 11.77, 11.95], [11.0, 2.46, 1.32], [2.79, 1.5, 1.38], [2.11, 9.7, 11.1], [8.78, 10.21, 6.59], [2.56, 4.63, 7.39], [7.51, 8.48, 8.94], [7.73, 4.59, 1.36]], "Sb": [[3.94, 4.96, 9.4], [6.97, 8.53, 6.37], [8.44, 13.35, 8.6], [3.37, 12.09, 11.31], [6.27, 9.01, 13.51], [0.2, 2.11, 13.32], [9.27, 11.66, 4.71], [9.17, 11.68, 10.88], [3.73, 13.56, 5.09], [10.61, 4.03, 13.29], [9.31, 9.85, 2.33], [3.16, 6.12, 12.84], [0.24, 4.53, 4.93], [13.47, 8.64, 5.62], [8.13, 1.96, 10.22], [10.76, 2.79, 9.22], [13.03, 13.22, 13.19], [10.92, 8.7, 11.21]]}}, "density": {"method": "The volume that VASP's r²SCAN+rVV10 gave after the learned potential's quench.", "known_error": "It was about 4% under the measured density in 32 chalcogenide glasses and films.", "g_per_cm3": 3.67}, "thermal_conductivity": {"method": "Calculated by the harmonic theory of Allen and Feldman, in r²SCAN+rVV10 without spin, by our plane-wave PAW DFT code. That relaxed the cell's atoms again at its volume, to 0.003 eV/Å, and found its force constants by perturbation theory, at 300 eV and Γ. They were interpolated to 4×4×4 wavevectors, with the long-ranged forces of the Born charges. A mode's diffusivity sums its couplings to the others by the heat flux, and we gave that sum's delta function a Gaussian's standard deviation of 0.53 meV, which is four spacings of the lower half of the modes. The modes have Bose–Einstein statistics, and the structure is frozen at every temperature. Anharmonicity, the long free paths of sound waves, any electrons' heat and a film's interfaces are left out.", "known_error": "It usually reads low, and it failed its check on changes. For about 35 chalcogenide glasses and films at room temperature, it gave a median of about 0.75 of the measured value, and 0.6 to 1.15 for eight in ten. Most bulk selenides read about 0.7, as did Ge₂Sb₂Te₅, the best-measured film, while one laboratory's films and two Te-rich glasses mostly read high. It followed the changes among bulk Ge–Ga–Se glasses, but among like tellurides it did worse than assuming none. Other temperatures are unchecked, and many such glasses soften or crystallise below 600 K.", "at_300_k_w_per_m_k": 0.195, "along_x_y_and_z_at_300_k_w_per_m_k": [0.201, 0.19, 0.195], "by_temperature_w_per_m_k": {"100 K": 0.16, "150 K": 0.178, "200 K": 0.187, "250 K": 0.192, "300 K": 0.195, "400 K": 0.198, "500 K": 0.2, "600 K": 0.201}}, "dielectric_response": {"method": "Perturbation theory in r²SCAN+rVV10 by our DFT code, on one shifted k-point, with the ions' part from the harmonic modes at Γ. One soft mode can dominate that part in a cell.", "known_error": "These weren't checked against measurements, and defect levels in a quenched cell's gap can inflate them. In 99 chalcogenide cells the electronic constant was a median 6% above that of a method in VASP, and the static one 9%.", "electronic_dielectric_constant": 7.44, "static_dielectric_constant": 16.6, "mean_born_charges_e": {"Ge": 2.49, "S": -1.79, "Sb": 2.2}}, "run_times": ["r²SCAN+rVV10 relaxation, perturbation theory with a field and Allen–Feldman sums in our DFT code (100 atoms): 732 s on 16 vCPUs (AMD EPYC)."]}